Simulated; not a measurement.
{"material": "amorphous SiO₂/largely crystalline HfO₂ with an oxide layer of 50% Be and 50% V", "family": "dipole layers between amorphous silica and largely crystalline hafnia", "design": {"dopant": "V", "codopant": "Be", "share": 50}, "added_cations_1e14_per_cm2": {"Be": 3.63, "V": 3.63}, "method": "Learned potentials made this structure. NEP89 quenched the two films, and PET-MAD relaxed them, and then, with every mass set to 25 u, melted the middle of the stack at 5000 K, held it at 3200 K for 4.5 ps, cooled it to 1400 K in 9 ps and then to 100 K, and relaxed it. r²SCAN at 500 eV (PAW, Γ point, dipole correction) then relaxed it for up to 12 steps, towards 0.12 eV/Å. Atoms tagged 0 stayed where the potentials put them, and those tagged 2 moved as one body. The undoped stacks' and crystalline oxides' values were calculated beforehand in the DFT code, with the same PAW files. A threshold shift is the vacuum step of a blank, which is the same stack with a layer of HfO₂, less this stack's.", "check_against_measurements": "This method missed its check: for six elements, differences between mean shifts were 0.32 V off, where 0.25 was allowed and predicting no change gives 0.44. That supports a large change's direction, and not its size. The other quantities are unchecked. No measured shift was compared for Be. No measured shift was compared for V.", "limits": "There is no silicon channel, gate metal or fixed charge, and the layer was put at the interface by hand. The potentials have no explicit long-range electrostatics. PET-MAD's energies favour large dipoles more than r²SCAN's do, so it probably exaggerates differences between layers. The slab's free faces can set its gap. The melt's height is fixed by an assumed volume for each oxide, which the added thickness mostly repeats.", "note": "This is one small glass. Its step scatters from glass to glass by 0.6 to 1.2 V, depending on the layer, so only the mean of many is a prediction. A state's shares are as the DFT code divides it among the atoms, and another division would give other shares.", "zero_of_the_shifts": "The blank only adds HfO₂ to HfO₂, which should shift nothing, yet its vacuum step lies 0.26 ± 0.05 V from that of the stack with no layer, for an unknown cause. So the zero of these shifts is unsure by about that much, and those from the blank were mostly more negative than the measured ones.", "threshold_shift_of_all_cells_V": {"mean": 0.004, "standard_error": 0.084, "cells": 123, "mean_from_the_stack_with_no_layer": 0.261}, "r2SCAN": {"vacuum_step_hafnia_less_silica_eV": -1.812, "slab_gap_eV": 1.736, "highest_filled_state_shares": {"Si": 0.0, "O": 0.95, "Hf": 0.05, "V": 0.0, "Be": 0.0}, "lowest_empty_state_shares": {"Si": 0.0, "O": 0.25, "Hf": 0.04, "V": 0.72, "Be": 0.0}, "threshold_shift_V": 0.338, "largest_force_left_eV_per_angstrom": 0.096, "dopants": {"Be": {"effective_coordination_number": 3.32, "oxygen_bond_angstrom": 1.587, "share_of_its_oxygens_on_Si": 0.29, "share_of_its_oxygens_on_Hf": 0.79}, "V": {"effective_coordination_number": 3.39, "oxygen_bond_angstrom": 1.708, "share_of_its_oxygens_on_Si": 0.0, "share_of_its_oxygens_on_Hf": 0.75}}, "Si_O_Si_bridges": 46, "oxygens_on_one_Si": 4, "O_O_bonds": 0}, "structure_from_the_learned_potentials": {"cell_angstrom": [10.5, 10.5, 29.0], "elements": "Si Si O O O O O Si O O Si O O O Si O O O Si O O Si Si O O O O Si O O O O Si O Si O Si O Si O O O O O Si O Si Si Si O O Si Si O O O O O O Si O O O O O Si O Si Si O Si O O O O Hf O Hf Hf Hf O O O O O O Hf Hf Hf O O O Hf Hf Hf O O O O O Hf O O O O Hf Hf O O Hf O Hf O O O Hf Hf O O O Hf Hf O O Hf O Hf Hf O Hf O Hf O O O O O O O O O O O O V O Be O Be V O O O O O O O V O Be O O O O V Be", "tags": "0001110101000000110010010001101100011110110111111000000001011011000101102221221221121121121221121121222211112222121212121211112221221111111122221111111111111111111111", "positions_angstrom": [[7.484, 8.54, 6.26], [7.099, 0.85, 6.249], [1.597, 6.34, 5.918], [5.487, 10.428, 11.761], [5.485, 4.177, 12.427], [6.198, 8.317, 17.745], [4.735, 9.194, 8.927], [1.728, 8.96, 11.643], [6.748, 2.186, 5.383], [0.341, 0.878, 11.061], [2.865, 2.581, 6.386], [6.34, 3.605, 7.493], [8.898, 7.745, 6.307], [1.711, 3.65, 5.949], [1.023, 4.974, 6.56], [5.766, 0.5, 7.149], [3.212, 3.76, 14.034], [8.776, 5.081, 12.697], [5.43, 6.338, 6.024], [4.28, 2.982, 5.745], [6.63, 2.285, 11.162], [6.027, 9.98, 8.399], [9.657, 0.68, 8.079], [9.869, 3.146, 11.342], [5.428, 6.012, 7.639], [2.886, 7.628, 7.875], [1.308, 4.886, 8.162], [4.226, 4.823, 13.219], [1.818, 6.296, 10.209], [9.919, 5.189, 6.368], [6.738, 0.326, 9.527], [0.876, 5.114, 12.348], [6.574, 5.019, 8.276], [10.076, 2.051, 8.874], [5.82, 3.424, 5.952], [1.751, 2.937, 10.192], [6.782, 0.658, 11.091], [7.863, 4.718, 15.233], [1.964, 6.167, 11.808], [6.456, 7.503, 5.594], [3.583, 1.051, 10.312], [9.906, 5.377, 10.19], [7.07, 8.876, 7.809], [1.866, 7.603, 12.504], [5.774, 3.639, 10.886], [6.537, 4.694, 9.882], [9.926, 4.723, 11.671], [3.94, 0.52, 11.843], [9.704, 10.234, 10.869], [3.097, 2.569, 7.985], [2.08, 8.963, 5.789], [1.762, 10.338, 6.619], [2.645, 7.499, 6.27], [8.332, 1.097, 7.269], [2.472, 10.2, 8.063], [7.482, 9.965, 5.449], [10.321, 6.966, 8.319], [2.395, 8.786, 10.182], [4.007, 6.961, 5.581], [0.612, 5.89, 9.236], [4.858, 5.585, 14.517], [2.395, 1.121, 5.865], [9.479, 10.058, 9.255], [4.345, 3.472, 10.14], [0.201, 0.15, 6.949], [9.241, 6.435, 7.197], [7.943, 5.784, 7.889], [0.275, 2.3, 10.325], [3.154, 8.936, 8.797], [0.078, 9.036, 11.526], [3.195, 2.474, 9.606], [5.884, 4.93, 5.296], [5.727, 4.217, 21.687], [5.73, 7.718, 21.681], [8.255, 0.724, 21.881], [0.0, 7.765, 19.575], [8.252, 7.722, 21.878], [4.471, 0.718, 23.264], [9.392, 4.676, 16.661], [9.721, 4.22, 23.276], [3.001, 7.714, 21.871], [1.183, 0.478, 17.825], [4.512, 5.921, 19.451], [0.48, 0.73, 21.683], [6.253, 3.241, 17.52], [3.646, 0.86, 19.161], [4.472, 4.216, 23.27], [5.984, 4.278, 15.756], [0.159, 0.779, 19.614], [5.761, 2.47, 23.644], [10.377, 4.322, 14.856], [0.476, 4.218, 21.693], [9.721, 7.721, 23.265], [1.727, 3.772, 15.515], [0.316, 4.098, 19.644], [3.321, 2.464, 23.699], [4.005, 1.661, 12.925], [0.717, 4.222, 17.565], [0.512, 9.472, 23.627], [6.815, 9.242, 20.072], [1.889, 9.468, 22.16], [0.479, 7.716, 21.683], [3.005, 0.721, 21.874], [3.322, 9.466, 23.685], [9.754, 5.883, 19.868], [7.898, 2.156, 18.261], [6.025, 4.343, 19.477], [10.094, 6.542, 16.301], [8.571, 5.976, 23.698], [9.724, 0.722, 23.268], [5.732, 0.728, 21.685], [1.885, 2.468, 22.173], [9.554, 9.503, 19.884], [5.76, 9.469, 23.632], [6.966, 2.678, 20.018], [7.137, 5.97, 22.17], [4.632, 1.866, 17.52], [8.252, 4.221, 21.89], [8.093, 4.719, 18.23], [3.322, 5.971, 23.696], [5.442, 7.696, 19.606], [7.14, 9.472, 22.168], [1.49, 2.456, 20.05], [3.852, 10.474, 16.887], [7.867, 9.419, 18.466], [4.289, 3.377, 19.058], [4.47, 7.715, 23.26], [1.884, 5.965, 22.172], [8.574, 9.471, 23.696], [3.163, 4.861, 18.283], [0.511, 5.972, 23.644], [7.137, 2.472, 22.175], [1.67, 9.664, 19.975], [8.261, 0.109, 11.566], [9.519, 2.496, 19.516], [4.859, 5.396, 16.982], [6.985, 6.151, 19.993], [3.83, 8.722, 18.923], [6.505, 0.686, 17.912], [3.08, 3.16, 16.927], [8.573, 2.47, 23.704], [5.76, 5.969, 23.636], [0.513, 2.468, 23.647], [3.001, 4.217, 21.887], [10.404, 1.075, 16.471], [5.134, 2.496, 15.369], [4.056, 6.247, 15.841], [9.131, 0.499, 18.031], [4.157, 2.382, 14.164], [1.18, 7.192, 16.389], [1.878, 5.494, 19.745], [2.455, 5.765, 16.215], [4.095, 7.79, 16.0], [5.946, 9.555, 15.298], [9.163, 2.554, 16.638], [1.252, 7.909, 17.995], [1.356, 8.294, 15.284], [5.035, 9.089, 16.497], [1.067, 1.904, 15.486], [9.002, 4.689, 14.1], [8.731, 7.58, 18.459], [9.851, 10.433, 15.551], [3.451, 5.675, 12.146], [2.724, 10.042, 12.321], [2.816, 10.076, 18.593], [8.362, 6.113, 19.115]]}, "structure_after_r2SCAN": {"cell_angstrom": [10.5, 10.5, 29.0], "elements": "Si Si O O O O O Si O O Si O O O Si O O O Si O O Si Si O O O O Si O O O O Si O Si O Si O Si O O O O O Si O Si Si Si O O Si Si O O O O O O Si O O O O O Si O Si Si O Si O O O O Hf O Hf Hf Hf O O O O O O Hf Hf Hf O O O Hf Hf Hf O O O O O Hf O O O O Hf Hf O O Hf O Hf O O O Hf Hf O O O Hf Hf O O Hf O Hf Hf O Hf O Hf O O O O O O O O O O O O V O Be O Be V O O O O O O O V O Be O O O O V Be", "tags": "0001110101000000110010010001101100011110110111111000000001011011000101102221221221121121121221121121222211112222121212121211112221221111111122221111111111111111111111", "positions_angstrom": [[7.484, 8.54, 6.26], [7.099, 0.85, 6.249], [1.597, 6.34, 5.918], [5.498, 10.496, 11.829], [5.583, 4.286, 12.392], [6.502, 8.862, 17.717], [4.735, 9.194, 8.927], [1.761, 9.02, 11.669], [6.748, 2.186, 5.383], [0.367, 0.891, 11.039], [2.865, 2.581, 6.386], [6.34, 3.605, 7.493], [8.898, 7.745, 6.307], [1.711, 3.65, 5.949], [1.023, 4.974, 6.56], [5.766, 0.5, 7.149], [3.396, 4.036, 14.006], [8.904, 5.172, 12.692], [5.43, 6.338, 6.024], [4.28, 2.982, 5.745], [6.639, 2.312, 11.151], [6.027, 9.98, 8.399], [9.657, 0.68, 8.079], [9.911, 3.156, 11.359], [5.428, 6.012, 7.639], [2.886, 7.628, 7.875], [1.308, 4.886, 8.162], [4.376, 5.063, 13.136], [1.833, 6.374, 10.165], [9.919, 5.189, 6.368], [6.717, 0.317, 9.549], [1.011, 5.104, 12.285], [6.574, 5.019, 8.276], [10.076, 2.051, 8.874], [5.82, 3.424, 5.952], [1.761, 2.969, 10.177], [6.787, 0.681, 11.104], [8.096, 5.198, 15.246], [2.031, 6.23, 11.75], [6.456, 7.503, 5.594], [3.606, 1.124, 10.385], [9.955, 5.373, 10.188], [7.07, 8.876, 7.809], [1.886, 7.636, 12.511], [5.806, 3.674, 10.867], [6.574, 4.717, 9.876], [10.022, 4.731, 11.666], [3.958, 0.617, 11.928], [9.721, 10.254, 10.871], [3.097, 2.569, 7.985], [2.08, 8.963, 5.789], [1.762, 10.338, 6.619], [2.645, 7.499, 6.27], [8.332, 1.097, 7.269], [2.472, 10.2, 8.063], [7.482, 9.965, 5.449], [10.321, 6.966, 8.319], [2.434, 8.834, 10.213], [4.007, 6.961, 5.581], [0.63, 5.905, 9.221], [5.029, 5.934, 14.352], [2.395, 1.121, 5.865], [9.484, 10.063, 9.262], [4.364, 3.523, 10.139], [0.201, 0.15, 6.949], [9.241, 6.435, 7.197], [7.943, 5.784, 7.889], [0.294, 2.316, 10.313], [3.154, 8.936, 8.797], [0.108, 9.072, 11.548], [3.213, 2.51, 9.611], [5.884, 4.93, 5.296], [6.063, 4.775, 21.659], [6.065, 8.275, 21.653], [8.59, 1.282, 21.854], [0.32, 8.335, 19.555], [8.587, 8.28, 21.85], [4.806, 1.275, 23.237], [9.663, 5.271, 16.633], [10.056, 4.777, 23.248], [3.336, 8.272, 21.844], [1.474, 0.984, 17.799], [4.874, 6.47, 19.32], [0.816, 1.288, 21.655], [6.564, 3.779, 17.434], [3.905, 1.393, 19.127], [4.808, 4.773, 23.242], [6.204, 4.711, 15.641], [0.479, 1.349, 19.596], [6.096, 3.027, 23.616], [10.613, 4.814, 14.861], [0.812, 4.775, 21.666], [10.056, 8.278, 23.237], [1.97, 4.242, 15.522], [0.624, 4.662, 19.613], [3.657, 3.021, 23.671], [4.052, 1.741, 13.043], [0.981, 4.792, 17.53], [0.848, 10.03, 23.6], [7.142, 9.788, 20.039], [2.224, 10.026, 22.132], [0.814, 8.274, 21.655], [3.34, 1.278, 21.846], [3.657, 10.023, 23.658], [10.083, 6.449, 19.865], [8.208, 2.718, 18.224], [6.376, 4.896, 19.439], [10.378, 7.112, 16.2], [8.906, 6.533, 23.67], [10.06, 1.279, 23.24], [6.067, 1.285, 21.657], [2.22, 3.025, 22.145], [9.86, 10.06, 19.855], [6.096, 10.026, 23.604], [7.298, 3.235, 19.986], [7.472, 6.528, 22.142], [4.958, 2.363, 17.485], [8.588, 4.778, 21.862], [8.409, 5.251, 18.254], [3.658, 6.528, 23.668], [5.758, 8.25, 19.583], [7.475, 10.03, 22.14], [1.803, 3.011, 20.013], [4.168, 10.959, 16.861], [8.186, 9.957, 18.439], [4.646, 3.918, 19.008], [4.805, 8.272, 23.232], [2.22, 6.522, 22.144], [8.909, 10.029, 23.668], [3.502, 5.375, 18.228], [0.847, 6.53, 23.616], [7.472, 3.029, 22.147], [1.971, 10.177, 19.943], [8.277, 0.142, 11.565], [9.839, 3.055, 19.486], [5.123, 5.876, 16.829], [7.318, 6.716, 19.978], [4.138, 9.251, 18.898], [6.799, 1.245, 17.901], [3.351, 3.674, 16.921], [8.908, 3.028, 23.676], [6.096, 6.527, 23.609], [0.848, 3.025, 23.619], [3.337, 4.774, 21.859], [10.644, 1.585, 16.464], [5.352, 2.891, 15.339], [4.317, 6.715, 15.698], [9.434, 1.057, 18.022], [4.322, 2.642, 14.158], [1.475, 7.729, 16.325], [2.229, 6.006, 19.707], [2.724, 6.302, 16.101], [4.49, 8.264, 15.85], [6.3, 10.121, 15.296], [9.466, 3.1, 16.613], [1.551, 8.41, 17.95], [1.69, 8.879, 15.276], [5.353, 9.582, 16.436], [1.324, 2.387, 15.485], [9.217, 5.041, 14.121], [9.053, 8.118, 18.429], [10.059, 10.948, 15.555], [3.563, 5.821, 12.022], [2.743, 10.109, 12.365], [3.105, 10.598, 18.552], [8.693, 6.665, 19.115]]}, "run_times": ["melt and quench of 2 cells with the learned potential PET-MAD, 64 runs (166 atoms): 1,975 to 5,824 s each on 4 vCPUs (AMD EPYC, Intel Xeon).", "r²SCAN relaxation, 127 runs (166 atoms): 112 to 1,187 s each on 16 vCPUs (AMD EPYC, Intel Xeon).", "HSE06 single point, 4 runs (166 atoms): 580 to 856 s each on 16 vCPUs (AMD EPYC, Intel Xeon)."]}